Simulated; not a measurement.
{"material": "amorphous SiO₂/largely crystalline HfO₂ with an oxide layer of 50% Al and 50% Lu", "family": "dipole layers between amorphous silica and largely crystalline hafnia", "design": {"dopant": "Al", "codopant": "Lu", "share": 50}, "added_cations_1e14_per_cm2": {"Al": 3.63, "Lu": 3.63}, "method": "Learned potentials made this structure. NEP89 quenched the two films, and PET-MAD relaxed them, and then, with every mass set to 25 u, melted the middle of the stack at 5000 K, held it at 3200 K for 4.5 ps, cooled it to 1400 K in 9 ps and then to 100 K, and relaxed it. r²SCAN at 500 eV (PAW, Γ point, dipole correction) then relaxed it for up to 12 steps, towards 0.12 eV/Å. Atoms tagged 0 stayed where the potentials put them, and those tagged 2 moved as one body. The undoped stacks' and crystalline oxides' values were calculated beforehand in the DFT code, with the same PAW files. A threshold shift is the vacuum step of a blank, which is the same stack with a layer of HfO₂, less this stack's.", "check_against_measurements": "This method missed its check: for six elements, differences between mean shifts were 0.32 V off, where 0.25 was allowed and predicting no change gives 0.44. That supports a large change's direction, and not its size. The other quantities are unchecked. Measured with Al alone, in other stacks: +40 mV for each 10¹⁴/cm² (Suarez-Segovia et al., IEEE Electron Device Letters), and +0.12 V for 0.56 nm of its oxide (Zheng et al., IEEE Transactions on Electron Devices, 2022). No measured shift was compared for Lu.", "limits": "There is no silicon channel, gate metal or fixed charge, and the layer was put at the interface by hand. The potentials have no explicit long-range electrostatics. PET-MAD's energies favour large dipoles more than r²SCAN's do, so it probably exaggerates differences between layers. The slab's free faces can set its gap. The melt's height is fixed by an assumed volume for each oxide, which the added thickness mostly repeats.", "note": "This is one small glass. Its step scatters from glass to glass by 0.6 to 1.2 V, depending on the layer, so only the mean of many is a prediction. A state's shares are as the DFT code divides it among the atoms, and another division would give other shares.", "zero_of_the_shifts": "The blank only adds HfO₂ to HfO₂, which should shift nothing, yet its vacuum step lies 0.26 ± 0.05 V from that of the stack with no layer, for an unknown cause. So the zero of these shifts is unsure by about that much, and those from the blank were mostly more negative than the measured ones. This layer's mean shift is negative from the blank and positive from the stack with no layer, so the calculation doesn't show which way it moves a threshold.", "threshold_shift_of_all_cells_V": {"mean": -0.135, "standard_error": 0.084, "cells": 128, "mean_from_the_stack_with_no_layer": 0.13}, "r2SCAN": {"vacuum_step_hafnia_less_silica_eV": -1.888, "slab_gap_eV": 4.187, "highest_filled_state_shares": {"Si": 0.02, "O": 0.94, "Hf": 0.01, "Lu": 0.03, "Al": 0.0}, "lowest_empty_state_shares": {"Si": 0.0, "O": 0.4, "Hf": 0.6, "Lu": 0.0, "Al": 0.0}, "threshold_shift_V": 0.621, "largest_force_left_eV_per_angstrom": 0.098, "dopants": {"Al": {"effective_coordination_number": 4.17, "oxygen_bond_angstrom": 1.784, "share_of_its_oxygens_on_Si": 0.59, "share_of_its_oxygens_on_Hf": 0.41}, "Lu": {"effective_coordination_number": 4.46, "oxygen_bond_angstrom": 2.193, "share_of_its_oxygens_on_Si": 0.71, "share_of_its_oxygens_on_Hf": 0.24}}, "Si_O_Si_bridges": 37, "oxygens_on_one_Si": 22, "O_O_bonds": 0}, "structure_from_the_learned_potentials": {"cell_angstrom": [10.5, 10.5, 29.0], "elements": "Si O Si O O O O O O Si O O Si O O O Si O O O Si O O O Si O O O O O Si O Si Si Si Si Si Si O O O O O Si Si O O O Si O O Si O Si Si O O Si O Si O O O O Si O O O O O Si O O O O Hf O O O O Hf O O Hf O Hf Hf O O O O O Hf O Hf O Hf O Hf Hf Hf O Hf O Hf O Hf O Hf O O Hf O O Hf O Hf O O O O O O Hf Hf Hf Hf O O O O Hf O O O O O O O O O Hf O O Lu O Al O Al O O O Lu O Al O Lu O O Lu O O O Al", "tags": "11010110011110111000000011111010111100011100100100101001100110111001000112222112122212121111211211121212221122211211221112111221122222221111221211111111111111111111", "positions_angstrom": [[2.783, 5.597, 16.813], [5.464, 5.926, 11.627], [9.562, 9.841, 6.618], [1.865, 7.592, 14.057], [8.583, 8.67, 6.009], [7.69, 6.006, 12.967], [3.078, 1.747, 11.527], [3.155, 3.699, 8.173], [9.185, 4.072, 5.913], [3.864, 6.109, 11.536], [4.0, 0.069, 9.803], [1.451, 0.248, 9.979], [7.926, 8.373, 9.743], [2.905, 9.26, 7.905], [2.096, 8.421, 10.249], [5.403, 2.483, 10.242], [2.684, 9.668, 9.455], [1.441, 1.63, 7.608], [7.373, 2.01, 6.092], [2.531, 6.176, 7.623], [7.741, 3.559, 6.544], [5.068, 5.57, 7.902], [2.299, 7.861, 5.682], [6.284, 1.317, 8.364], [1.543, 1.628, 10.854], [1.301, 2.898, 9.911], [7.608, 7.026, 10.585], [3.087, 5.048, 12.426], [6.492, 6.34, 17.845], [8.574, 0.166, 7.634], [0.349, 7.476, 14.568], [7.752, 3.458, 8.199], [6.577, 9.766, 11.844], [6.93, 2.444, 9.397], [4.544, 1.224, 10.818], [5.441, 2.725, 14.887], [7.122, 0.737, 7.107], [2.515, 6.272, 6.005], [0.587, 4.054, 7.628], [4.162, 8.922, 14.517], [5.768, 1.101, 15.046], [3.468, 5.752, 9.99], [2.121, 0.061, 5.704], [1.067, 1.28, 6.039], [6.781, 6.793, 11.946], [4.037, 5.784, 5.528], [10.129, 0.573, 5.705], [2.238, 9.841, 12.87], [3.575, 5.255, 8.457], [0.416, 9.106, 7.129], [5.193, 3.469, 16.355], [7.108, 8.424, 6.708], [7.698, 5.545, 15.664], [5.492, 5.781, 6.342], [1.964, 9.177, 6.579], [9.441, 8.8, 10.05], [5.396, 0.398, 11.96], [1.657, 3.068, 8.345], [7.347, 8.009, 8.268], [0.076, 4.216, 14.74], [6.929, 9.571, 10.288], [6.373, 9.893, 6.549], [6.356, 8.302, 12.514], [3.617, 7.603, 12.18], [3.048, 8.508, 13.409], [0.985, 2.749, 5.33], [1.237, 5.369, 5.457], [7.952, 2.237, 10.634], [6.233, 7.219, 6.076], [6.572, 4.59, 6.016], [0.334, 4.105, 6.027], [0.068, 5.862, 14.644], [9.928, 8.362, 13.482], [2.345, 8.2, 21.849], [0.582, 3.266, 23.664], [4.094, 7.086, 22.136], [5.839, 5.68, 21.65], [0.507, 1.627, 20.011], [4.236, 1.641, 19.985], [7.598, 0.46, 23.601], [5.805, 0.294, 19.445], [4.09, 3.27, 23.663], [0.588, 0.457, 23.607], [4.087, 1.835, 22.138], [0.676, 4.379, 19.512], [0.594, 7.083, 22.143], [9.377, 5.821, 19.519], [7.586, 3.269, 23.66], [5.193, 1.055, 17.712], [9.153, 7.382, 18.135], [4.171, 9.608, 19.695], [0.46, 1.425, 12.052], [9.336, 4.419, 23.237], [8.856, 4.335, 18.381], [5.67, 5.615, 19.558], [2.332, 0.423, 21.652], [9.316, 0.485, 19.515], [1.38, 3.495, 14.012], [7.371, 8.079, 17.285], [2.336, 4.418, 23.238], [2.304, 0.157, 19.467], [5.838, 2.951, 21.843], [0.602, 8.084, 17.912], [4.086, 5.71, 23.604], [0.584, 1.833, 22.135], [4.1, 8.518, 23.664], [7.26, 4.303, 17.116], [0.677, 6.949, 19.915], [5.839, 4.42, 23.232], [7.593, 8.519, 23.662], [5.844, 8.203, 21.841], [4.57, 10.265, 15.941], [9.716, 1.42, 17.791], [9.337, 5.679, 21.657], [2.321, 5.528, 19.512], [0.387, 9.672, 19.225], [9.347, 9.671, 23.233], [9.347, 8.201, 21.849], [3.915, 4.366, 19.785], [2.312, 1.715, 18.2], [6.055, 3.814, 18.77], [0.598, 8.516, 23.67], [3.95, 2.846, 14.123], [4.239, 2.882, 18.264], [0.597, 2.937, 18.08], [7.589, 1.835, 22.131], [5.846, 9.668, 23.233], [7.546, 6.511, 20.119], [7.722, 9.848, 18.384], [5.841, 0.426, 21.65], [7.585, 5.712, 23.61], [7.594, 7.086, 22.137], [4.09, 0.46, 23.606], [2.335, 2.947, 21.852], [9.342, 0.426, 21.646], [2.33, 5.675, 21.654], [1.432, 6.276, 17.486], [2.488, 8.962, 18.053], [4.1, 7.005, 20.004], [7.782, 9.108, 15.577], [0.588, 5.708, 23.614], [2.345, 9.668, 23.238], [7.532, 1.384, 20.016], [9.336, 2.953, 21.844], [8.243, 0.817, 16.334], [7.893, 10.326, 12.662], [2.966, 4.334, 13.947], [2.914, 0.646, 15.63], [8.71, 9.533, 14.083], [5.364, 8.819, 17.44], [3.048, 5.427, 15.286], [0.176, 3.676, 16.265], [0.512, 9.139, 11.351], [0.162, 8.259, 15.983], [4.035, 8.164, 18.527], [2.619, 4.146, 17.622], [2.272, 1.345, 13.804], [3.831, 6.424, 17.745], [6.523, 3.446, 13.908], [8.813, 1.902, 12.611], [9.318, 0.651, 14.513], [9.249, 3.743, 13.867], [7.744, 2.716, 16.19], [7.717, 4.75, 14.119]]}, "structure_after_r2SCAN": {"cell_angstrom": [10.5, 10.5, 29.0], "elements": "Si O Si O O O O O O Si O O Si O O O Si O O O Si O O O Si O O O O O Si O Si Si Si Si Si Si O O O O O Si Si O O O Si O O Si O Si Si O O Si O Si O O O O Si O O O O O Si O O O O Hf O O O O Hf O O Hf O Hf Hf O O O O O Hf O Hf O Hf O Hf Hf Hf O Hf O Hf O Hf O Hf O O Hf O O Hf O Hf O O O O O O Hf Hf Hf Hf O O O O Hf O O O O O O O O O Hf O O Lu O Al O Al O O O Lu O Al O Lu O O Lu O O O Al", "tags": "11010110011110111000000011111010111100011100100100101001100110111001000112222112122212121111211211121212221122211211221112111221122222221111221211111111111111111111", "positions_angstrom": [[2.846, 5.428, 16.641], [5.583, 5.853, 11.475], [9.562, 9.841, 6.618], [1.933, 7.438, 13.92], [8.583, 8.67, 6.009], [7.792, 5.871, 12.853], [3.109, 1.668, 11.501], [3.155, 3.699, 8.173], [9.185, 4.072, 5.913], [3.98, 6.029, 11.477], [4.071, 0.004, 9.802], [1.516, 0.216, 9.915], [7.975, 8.376, 9.708], [2.905, 9.26, 7.905], [2.151, 8.387, 10.25], [5.457, 2.43, 10.287], [2.742, 9.628, 9.452], [1.441, 1.63, 7.608], [7.373, 2.01, 6.092], [2.531, 6.176, 7.623], [7.741, 3.559, 6.544], [5.068, 5.57, 7.902], [2.299, 7.861, 5.682], [6.284, 1.317, 8.364], [1.587, 1.571, 10.811], [1.319, 2.87, 9.918], [7.756, 7.011, 10.547], [3.252, 4.919, 12.337], [6.515, 6.158, 17.663], [8.574, 0.166, 7.634], [0.412, 7.334, 14.409], [7.752, 3.458, 8.199], [6.602, 9.674, 11.826], [6.956, 2.425, 9.388], [4.598, 1.155, 10.824], [5.527, 2.558, 14.727], [7.122, 0.737, 7.107], [2.515, 6.272, 6.005], [0.587, 4.054, 7.628], [4.235, 8.754, 14.434], [5.89, 0.944, 14.91], [3.469, 5.754, 9.966], [2.121, 0.061, 5.704], [1.067, 1.28, 6.039], [6.89, 6.707, 11.865], [4.037, 5.784, 5.528], [10.129, 0.573, 5.705], [2.305, 9.722, 12.826], [3.575, 5.255, 8.457], [0.416, 9.106, 7.129], [5.27, 3.294, 16.195], [7.108, 8.424, 6.708], [7.767, 5.418, 15.529], [5.492, 5.781, 6.342], [1.964, 9.177, 6.579], [9.476, 8.867, 9.971], [5.416, 0.298, 11.972], [1.657, 3.068, 8.345], [7.347, 8.009, 8.268], [0.155, 4.085, 14.593], [6.928, 9.521, 10.267], [6.373, 9.893, 6.549], [6.446, 8.192, 12.485], [3.736, 7.514, 12.108], [3.119, 8.38, 13.324], [0.985, 2.749, 5.33], [1.237, 5.369, 5.457], [8.012, 2.172, 10.584], [6.233, 7.219, 6.076], [6.572, 4.59, 6.016], [0.334, 4.105, 6.027], [0.129, 5.727, 14.492], [9.989, 8.224, 13.33], [2.372, 8.015, 21.651], [0.609, 3.081, 23.466], [4.121, 6.901, 21.938], [5.866, 5.495, 21.452], [0.534, 1.456, 19.819], [4.27, 1.45, 19.79], [7.625, 0.274, 23.403], [5.856, 0.084, 19.264], [4.117, 3.085, 23.464], [0.615, 0.272, 23.409], [4.114, 1.65, 21.94], [0.716, 4.212, 19.318], [0.621, 6.898, 21.944], [9.412, 5.644, 19.324], [7.612, 3.084, 23.462], [5.278, 0.889, 17.542], [9.206, 7.185, 17.936], [4.2, 9.428, 19.528], [0.502, 1.289, 11.996], [9.363, 4.234, 23.039], [8.888, 4.152, 18.212], [5.698, 5.438, 19.368], [2.359, 0.238, 21.454], [9.345, 0.297, 19.323], [1.461, 3.375, 13.868], [7.433, 7.862, 17.098], [2.363, 4.233, 23.039], [2.343, -0.02, 19.279], [5.864, 2.766, 21.644], [0.653, 7.912, 17.736], [4.113, 5.525, 23.406], [0.611, 1.648, 21.937], [4.127, 8.333, 23.466], [7.296, 4.138, 16.946], [0.717, 6.778, 19.712], [5.866, 4.235, 23.033], [7.62, 8.334, 23.464], [5.871, 8.018, 21.643], [4.686, 10.11, 15.819], [9.73, 1.261, 17.613], [9.364, 5.494, 21.458], [2.36, 5.354, 19.322], [0.425, 9.504, 19.032], [9.374, 9.486, 23.035], [9.374, 8.016, 21.651], [3.944, 4.182, 19.605], [2.347, 1.538, 18.016], [6.1, 3.64, 18.609], [0.625, 8.331, 23.472], [4.027, 2.655, 13.998], [4.285, 2.71, 18.094], [0.632, 2.754, 17.916], [7.616, 1.65, 21.933], [5.874, 9.483, 23.034], [7.58, 6.359, 19.916], [7.788, 9.645, 18.223], [5.868, 0.241, 21.452], [7.612, 5.526, 23.411], [7.62, 6.901, 21.938], [4.117, 0.274, 23.408], [2.362, 2.762, 21.654], [9.369, 0.241, 21.448], [2.357, 5.49, 21.456], [1.487, 6.115, 17.28], [2.537, 8.785, 17.876], [4.133, 6.833, 19.824], [7.82, 8.936, 15.417], [0.615, 5.523, 23.416], [2.372, 9.484, 23.04], [7.56, 1.203, 19.825], [9.363, 2.768, 21.646], [8.247, 0.662, 16.176], [7.939, 10.234, 12.601], [3.071, 4.159, 13.814], [3.041, 0.496, 15.533], [8.782, 9.386, 13.966], [5.434, 8.652, 17.323], [3.165, 5.27, 15.127], [0.243, 3.534, 16.108], [0.544, 9.101, 11.304], [0.206, 8.125, 15.813], [4.076, 7.99, 18.356], [2.674, 3.976, 17.436], [2.293, 1.199, 13.746], [3.884, 6.248, 17.588], [6.593, 3.31, 13.757], [8.867, 1.788, 12.52], [9.422, 0.48, 14.426], [9.327, 3.616, 13.731], [7.834, 2.587, 15.987], [7.794, 4.609, 13.99]]}, "run_times": ["melt and quench of 2 cells with the learned potential PET-MAD, 64 runs (164 atoms): 1,995 to 9,779 s each on 4 vCPUs (AMD EPYC, Intel Xeon).", "r²SCAN relaxation, 128 runs (164 atoms): 112 to 1,323 s each on 16 vCPUs (AMD EPYC, Intel Xeon).", "HSE06 single point, 4 runs (164 atoms): 465 to 847 s each on 16 vCPUs (AMD EPYC, Intel Xeon)."]}